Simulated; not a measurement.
{"formula": "Rb3BAs2", "space_group": "C2/c", "property": "Seebeck coefficient against doping and temperature", "of": {"carriers": "holes"}, "method": {"name": "Boltzmann equation at a constant relaxation time, on r²SCAN's bands with spin–orbit coupling and without rVV10", "program": "The DFT code and BoltzTraP2 26.3.1", "known_error": "In our only tests with gaps over 1 eV in r²SCAN, on three oxides and TiCoSb, whose gaps reach 2.2 eV, it fell short of all 14 measured coefficients, typically by a third. Our checks add no k-points between the lines that a note describes, so a value can occasionally be off by several times what they show, above all where many bands cross near an edge, as in a supercell."}, "notes": ["Each mass is that of one parabolic band with as many holes and the same conductivity or Seebeck coefficient.", "The values without an axis are for grains of all orientations side by side. In so low a symmetry the axes are the conductivity's principal ones, which are found anew at each doping and temperature.", "While one sign of carrier conducts, the coefficient depends on how the relaxation time changes with energy, and not on its length. The second set of values has scattering in proportion to the density of states, which in doped crystals missed measurements by more, nearly always falling short, and sometimes had the wrong sign.", "The highest power factor is sought among the dopings of 10¹⁷ to 10²¹ per cm³ that give the coefficient the carriers' own sign, and leave the Fermi level within 0.5 eV of the gap.", "Doping only moves the Fermi level in the static crystal's bands, which is crude at 10²¹ per cm³. Phonon drag and polarons are left out, and whether the crystal can be so doped or so heated isn't calculated.", "The remaining notes are on the crystal's structure and ground state.", "The gap in r²SCAN+rVV10 is typically 20 to 30% too narrow, by our tests."], "structure": {"cell": {"a": 9.693, "b": 9.356, "c": 9.621, "beta": 111.25}, "sites": [["Rb", "4e", 0, 0.1502, 0.25], ["Rb", "8f", 0.2058, 0.447, 0.9833], ["B", "4e", 0, 0.7833, 0.25], ["As", "8f", 0.126, 0.2201, 0.6421]], "relaxed_in": "r²SCAN+rVV10", "starting_structure": "a calculated one from the Materials Project"}, "values": {"net_doping_per_cm3": [1e+18, 1e+19, 1e+20, 1e+21], "seebeck_coefficient_microvolt_per_K": {"300 K": [595, 398, 213, 79], "600 K": [699, 501, 306, 128], "900 K": [748, 550, 353, 163]}, "seebeck_coefficient_with_scattering_by_density_of_states_microvolt_per_K": {"300 K": [526, 328, 142, 19], "600 K": [623, 425, 231, 65], "900 K": [683, 485, 288, 106]}, "seebeck_coefficient_by_axis_microvolt_per_K": {"best conducting": {"300 K": [581, 384, 202, 80], "600 K": [701, 503, 309, 127], "900 K": [747, 549, 351, 159]}, "second": {"300 K": [610, 413, 223, 82], "600 K": [698, 500, 305, 133], "900 K": [753, 555, 358, 171]}, "third": {"300 K": [598, 401, 215, 76], "600 K": [698, 500, 305, 125], "900 K": [744, 546, 349, 157]}}, "conductivity_over_relaxation_time_1e18_per_ohm_m_s": {"300 K": [0.012, 0.12, 1.2, 9.1], "600 K": [0.0092, 0.092, 0.89, 7.2], "900 K": [0.0068, 0.068, 0.67, 5.7]}, "conductivity_over_relaxation_time_by_axis_1e18_per_ohm_m_s": {"best conducting": {"300 K": [0.015, 0.15, 1.4, 11], "600 K": [0.011, 0.11, 1.0, 8.5], "900 K": [0.0079, 0.079, 0.77, 6.6]}, "second": {"300 K": [0.012, 0.12, 1.2, 8.5], "600 K": [0.0093, 0.093, 0.9, 7.1], "900 K": [0.007, 0.069, 0.68, 5.8]}, "third": {"300 K": [0.01, 0.1, 1.0, 7.7], "600 K": [0.0077, 0.077, 0.75, 6.0], "900 K": [0.0057, 0.057, 0.56, 4.7]}}, "undoped_seebeck_coefficient_microvolt_per_K": {"900 K": -826}, "undoped_seebeck_coefficient_with_scattering_by_density_of_states_microvolt_per_K": {"900 K": -993}, "undoped_seebeck_coefficient_by_axis_microvolt_per_K": {"best conducting": {"900 K": -947}, "second": {"900 K": -748}, "third": {"900 K": -653}}, "undoped_conductivity_over_relaxation_time_1e18_per_ohm_m_s": {"900 K": 0.0001}, "undoped_conductivity_over_relaxation_time_by_axis_1e18_per_ohm_m_s": {"best conducting": {"900 K": 0.00015}, "second": {"900 K": 9.5e-05}, "third": {"900 K": 5.9e-05}}, "undoped_carriers_of_each_sign_per_cm3": {"900 K": 2200000000000000.0}, "fermi_level_below_the_valence_band_top_eV": {"300 K": [-0.11, -0.05, 0.02, 0.13], "600 K": [-0.3, -0.18, -0.05, 0.1], "900 K": [-0.51, -0.33, -0.15, 0.05]}, "conductivity_mass_in_electron_masses": {"300 K": [2.3, 2.3, 2.4, 3.1], "600 K": [3.1, 3.1, 3.2, 3.9], "900 K": [4.1, 4.1, 4.2, 5.0]}, "seebeck_mass_in_electron_masses": {"300 K": [2.2, 2.2, 2.3, 2.8], "600 K": [2.5, 2.5, 2.5, 2.5], "900 K": [2.4, 2.4, 2.4, 2.3]}, "highest_power_factor_over_relaxation_time_1e10_W_per_m_K2_s": {"300 K": 6.7, "600 K": 13, "900 K": 15}, "doping_at_that_power_factor_per_cm3": {"300 K": 4e+20, "600 K": 6e+20, "900 K": 8e+20}, "seebeck_coefficient_at_that_power_factor_microvolt_per_K": {"300 K": 120, "600 K": 170, "900 K": 184}, "gap_of_these_bands_eV": 1.84}, "ground_state": {"method": "r²SCAN+rVV10", "program": "dft", "energy_above_hull_meV_per_atom": 0, "magnetic_order": "none"}, "notes_on_the_results": {"notes": ["The bands have a gap of 1.84 eV, against a gap of 1.90 eV without spin–orbit coupling.", "Within 0.3 eV of their top, the valence bands have maxima at the zone-boundary point k = (0, 1, 0) (one valley) and at the zone-boundary point k = (0, 1, 0) (one valley, 0.16 eV lower). Here k is in the reciprocal axes of the conventional cell. Valleys with a barrier of under 15 meV between them count as one. Where two bands cross, the interpolation can make the crossing look like a valley.", "The sums count the calculated bands' states within 1.2 eV of the band edges, with BoltzTraP2's limit on the Fermi function's argument (fd._FD_XMAX) set to 60. For the second set, our script finds the mean squared velocity at each energy in bins of 0.005 meV, on up to eight randomly shifted k-meshes.", "BoltzTraP2 interpolated the bands from 922 k-points that symmetry leaves distinct, and misses further points near the edges by about 1 meV. The crystal's lattice planes lie up to 9.0 Å apart, so each k-point near a band edge was put on a line of 12 across the zone, at right angles to those planes. As a check, the sums were repeated with lines of half as many, and with a Fourier series that is smoother from one line to the next, each time with other random shifts. That changes the given tables of Seebeck coefficients and conductivities by 3% or less, with a coefficient's size taken as at least 86 μV/K and at most 500.", "The undoped values hang on the gap, and the coefficient above all on the assumption that electrons and holes have the same relaxation time. At 900 K they hold only for a perfect crystal, since a real one's defects can outnumber so few carriers. At 300 and 600 K so few carriers cross the gap that they aren't given."]}, "run_times": {"this_property": ["r²SCAN single point, 2 runs (12 atoms): 12 s (30 k-points) and 21 s (96 k-points) on 4 vCPUs (AMD EPYC).", "r²SCAN single point with band energies (12 atoms, 30 k-points, bands at 72 k-points): 11 s on 16 vCPUs (AMD EPYC).", "r²SCAN single point with band energies, 2 runs (12 atoms, 30 k-points): 12 s (bands at 15 k-points) and 16 s (bands at 20 k-points) on 4 vCPUs (AMD EPYC).", "r²SCAN+SOC single point with band energies, 3 runs (12 atoms, 30 k-points): from 21 s (bands at 33 k-points) to 64 s (bands at 167 k-points) on 16 vCPUs (AMD EPYC), summing to 2.3 min.", "r²SCAN+SOC single point with band energies, 3 runs (12 atoms, 30 k-points): from 80 s to 3.2 min (both of those: bands at 209 k-points) on 16 vCPUs (Intel Xeon), summing to 7.4 min.", "BoltzTraP2, band interpolation and Boltzmann transport, 3 runs (12 atoms, 9 bands): from 11 s (922 irreducible k-points) to 13 s (739 irreducible k-points) on 4 vCPUs (AMD EPYC), summing to 35 s.", "BoltzTraP2, band interpolation and search for valleys (12 atoms, 9 bands, 302 irreducible k-points): 2 s on 4 vCPUs (Intel Xeon).", "Together these used 2.7 vCPU-hours."]}}